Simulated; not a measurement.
{"formula": "Nd2Br5", "space_group": "P2_1/m", "property": "magnetic ground state among collinear orders", "method": {"name": "r²SCAN+rVV10", "program": "our DFT code", "known_error": "On insulators without a U in our tests, it told rightly whether a magnet has a net moment or is an antiferromagnet in 124 of 135, missed measured ordered moments by 0.4 μB on average, and gave an order to 9 of 22 that really have none. Its competing phases and elements may have used any of our builds. Put on one zero, their energies agreed within 0.13 meV per atom in nine of ten, but about one magnetic run in fifty ended in another state."}, "notes": ["The moments are spins alone, and a site's is that within a sphere whose radius is about 0.4 of its atom's shortest bond.", "A label such as Nd1 counts that element's sites, in the structure's order.", "Nd is calculated as trivalent, with its 4f electrons held in the core, so their moment and levels are left out. Its PAW file is pslibrary's, regenerated with an added f projector that was set by agreement with VASP.", "Nd is really divalent in salts such as its diiodide, but is held trivalent here. This crystal's salt-forming anions can't take three electrons from each Nd, so it may really hold Nd²⁺, with another gap, volume and energy, or lie above a mixture that does."], "caution": "Some of these results are doubtful; see the notes after them.", "values": {"magnetic_order_without_4f_moments": "antiferromagnetic", "kind_of_order_is_decided_in_this_method": false, "net_moment_without_4f_moments_μB_per_formula_unit": 0.0, "site_moments_without_4f_moments_μB": {"Nd1": [0.18, -0.18], "Nd2": [0.15, -0.15]}, "list_of_orders": [{"order": "the ground state's order (spins opposed in none of the Nd1–Nd1 pairs at 4.87 Å, none of the Nd2–Nd2 pairs at 4.91 Å and all of the Nd1–Nd2 pairs at 5.99 Å)", "energy_meV_per_magnetic_atom": -0.8}, {"order": "spins opposed in none of the Nd1–Nd1 pairs at 4.87 Å, all of the Nd2–Nd2 pairs at 4.91 Å and all of the Nd1–Nd2 pairs at 5.99 Å (0.2 μB on only half of the Nd)", "energy_meV_per_magnetic_atom": -0.8}, {"order": "spins opposed in all of the Nd1–Nd1 pairs at 4.87 Å, all of the Nd2–Nd2 pairs at 4.91 Å and all of the Nd1–Nd2 pairs at 5.99 Å (0.2 μB on only half of the Nd)", "energy_meV_per_magnetic_atom": -0.7}, {"order": "parallel spins", "energy_meV_per_magnetic_atom": 0}]}, "structure": {"cell": {"a": 7.807, "b": 4.135, "c": 13.269, "beta": 90.87}, "sites": [["Nd", "2e", 0.0769, 0.25, 0.3407], ["Nd", "2e", 0.5791, 0.25, 0.8396], ["Br", "2e", 0.1482, 0.25, 0.1188], ["Br", "2e", 0.1675, 0.25, 0.7279], ["Br", "2e", 0.4559, 0.25, 0.3224], ["Br", "2e", 0.6496, 0.25, 0.0702], ["Br", "2e", 0.8074, 0.25, 0.5099]], "relaxed_in": "r²SCAN+rVV10", "starting_structure": "a guess, made by putting other elements into another crystal's structure, and relaxing or resizing it with learned potentials"}, "ground_state": {"method": "r²SCAN+rVV10", "program": "our DFT code", "energy_above_hull_meV_per_atom": 0}, "notes_on_the_results": {"notes": ["By their coarse meshes of k-points, the list's energies can be several meV off.", "Its only moments lie outside the 4f shells of Nd. The real crystal's order would be set by the 4f moments, which are left out.", "The magnetic order is undecided, since the lowest states are too close to rank with confidence. One of them has a net moment of 1.0 μB per formula unit, and the values are for another. Spins are parallel out to 4.91 Å, and opposed in all of the Nd1–Nd2 pairs at 5.99 Å and in none at 7.18 Å. The spins form (101) layers 1.1 to 5.6 Å apart, two up and two down.", "This is the lowest state found from 20 collinear starts. The list's distances and energies, per Nd, are from rougher runs with fewer k-points, on the structure relaxed from parallel spins. With the full k-points, and relaxed only where that promised a gain, this state lies 0.8 meV per Nd below parallel spins. Relaxing this order promised next to no gain, so its structure is the one to which the parallel start relaxed. The gap depends on the order: in r²SCAN+rVV10 and on the same k-points, another state, with a net moment of 1.0 μB per formula unit, has a gap that is 0.24 eV narrower. The list leaves out further states, from −0.6 up."]}}